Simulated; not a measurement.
{"formula": "Bi3O4Cl", "space_group": "C2/c", "property": "relaxed structure and ground state", "method": {"name": "AM05", "program": "VASP 6.6.1", "in_general": "The crystal is relaxed with density functional theory in VASP, a plane-wave PAW code, using AM05, a GGA functional, with spin. DFT starts from a learned potential's guess (PET-MAD or PET-OMat) where that lies near the starting structure, and from the starting structure too where the guess goes far. A few collinear magnetic orders are tried wherever a moment survives, and the relaxation keeps the starting symmetry unless such an order lowers it. All this is at 0 K, for perfectly ordered crystals, without zero-point energy, spin–orbit coupling, a Hubbard U or long-range dispersion forces. VASP gives the energies, forces and stresses, and our own optimiser moves the atoms and the cell, with the stress corrected for the finite cutoff.", "caveats": ["Spin–orbit coupling, which is left out, may narrow this gap. In our tests on 266 insulators with bismuth, pooled over methods from PBE and r²SCAN to hybrids and G₀W₀, it took 0.45 eV off the gap in the median, and up to 1.7."]}, "values": {"volume_Å3_per_atom": 19.04, "density_g_per_cm3": 7.92, "band_gap_eV": 2.43, "least_direct_gap_eV": 2.51, "magnetic_order": "none"}, "structure": {"cell": {"a": 19.399, "b": 5.717, "c": 5.739, "beta": 106.82}, "sites": [["Bi", "4e", 0, 0.7049, 0.25], ["Bi", "8f", 0.1455, 0.2036, 0.4438], ["O", "8f", 0.0661, 0.4338, 0.492], ["O", "8f", 0.091, 0.0388, 0.1098], ["Cl", "4c", 0.25, 0.25, 0]], "relaxed_in": "AM05", "starting_structure": "a measured one from the Crystallography Open Database", "before_relaxation": {"space_group": "C2/c", "cell": {"a": 19.281, "b": 5.648, "c": 5.695, "beta": 105.65}, "sites": [["Bi", "4e", 0, 0.7075, 0.25], ["Bi", "8f", 0.1466, 0.2078, 0.4332], ["O", "8f", 0.0651, 0.4337, 0.4794], ["O", "8f", 0.0931, 0.0381, 0.1074], ["Cl", "4c", 0.25, 0.25, 0]]}}, "measured": ["Measured at an unlisted temperature: a = 19.281 Å, b = 5.648 Å, c = 5.695 Å and β = 105.65° (Zeitschrift für Kristallographie - New Crystal Structures 213, 695, 1998; COD 8101670). The relaxed volume is 2.0% larger. In the measured cell, the relaxed fractional coordinates put every atom within 0.08 Å of its measured place."], "notes_on_the_results": {"notes": ["Relaxed Bi₃O₄Cl: space group C2/c, 16 atoms in the primitive cell, 19.04 Å³ per atom, 7.92 g/cm³", "Neighbours: Bi1 has 8 O (4 at 2.22 to 2.36 and 4 at 2.72 to 2.87 Å). Bi2 has 3 O (1 at 2.10, 1 at 2.12 and 1 at 2.13 Å), 4 Cl (2 at 3.25 to 3.26 and 2 at 3.69 to 3.70 Å) and 3 Bi (2 at 3.70 and 1 at 3.77 Å) [1 more O at 3.33 Å]. O1 has 3 Bi (1 at 2.10, 1 at 2.22 and 1 at 2.36 Å). O2 has 4 Bi (2 at 2.12 to 2.13 and 2 at 2.72 to 2.87 Å, the nearest two 121° apart). Cl has 8 Bi (4 at 3.25 to 3.26 and 4 at 3.69 to 3.70 Å).", "Elemental O couldn't be calculated in AM05, so there is no formation energy.", "Elemental Cl couldn't be calculated in AM05, so there is no formation energy.", "Magnetism: no moments survive from a start with parallel spins.", "Band gap (AM05): 2.43 eV, indirect, from the zone-boundary point k = (0.5, 0.5, 0) to the zone-boundary point k = (1, 0, 0). The least direct gap is 2.51 eV, at the zone-boundary point k = (1, 0, 0). Spin–orbit coupling, which is left out, may narrow this gap. In our tests on 266 insulators with bismuth, pooled over methods from PBE and r²SCAN to hybrids and G₀W₀, it took 0.45 eV off the gap in the median, and up to 1.7. Here k is in the reciprocal axes of the conventional cell."]}, "run_times": {"this_calculation": ["VASP, AM05 single point (16 atoms, 20 k-points, spin-polarised, light settings): 51 s on 32 vCPUs (Intel Xeon).", "The learned potential PET-OMat, finite-difference Hessian to precondition DFT's relaxation, 2 runs (16 atoms): 9 to 10 s each on 4 vCPUs.", "VASP, AM05 relaxation, 2 runs (16 atoms): 3.0 min (64 k-points, 3 steps) and 4.0 min (20 k-points, 5 steps) on 32 vCPUs (AMD EPYC).", "VASP, AM05 single point with band energies (16 atoms, 32 k-points, bands at 127 k-points): 2.9 min on 32 vCPUs (AMD EPYC).", "Together these used 5.7 vCPU-hours."]}}